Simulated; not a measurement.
{"series": "Zr on Al's site in different crystals", "what_changes": "the host, in order of its band gap", "about": "These values are gathered from the members' own records, and the series may have further members that aren't given here. A pair of members is compared in the methods that have both. The methods disagree on it if two put it in opposite orders, each by more than any stated margin, and it's otherwise too close to tell if one is within that margin. Signs are counted likewise. A percentage is null where the mean size is within the margin. Agreement between methods doesn't show that they're right.", "quantities": [{"quantity": "the donor level, at which it stops being positive, in eV below the conduction-band bottom", "methods_and_checks": ["Each member is one guest atom in a supercell at one k-point, corrected for the cell's size, and usually by a larger cell in r²SCAN, which in narrow gaps has four. With VASP its structures were searched for in PBEsol and relaxed in r²SCAN, with rVV10 where that is named. The hybrids HSE06 and DD-RSH-CAM, in our DFT code, start mainly from those and from each other's, and r²SCAN's levels are set against HSE06's band edges, so the three aren't independent. Spin–orbit coupling is left out. Where an element has several sites, members may be on different ones. A value that isn't settled is left out, and the members' own records have further doubts. On 104 measured levels r²SCAN was 14% of the gap off on average, which passed our mark. It missed on 3d metals on a site and in Ge. On 105 measured levels HSE06 was 13% of the gap off on average, which passed our mark. It missed on 3d metals on a site, on interstitials and in Ge. On 98 measured levels DD-RSH-CAM was 16% of the gap off on average, which passed our mark. It missed on 3d metals on a site, on interstitials, in Ge, on single acceptors, on interstitial hydrogen and on 3d metals. The tests of the method as it's run here weren't blind: the calculation, and our rules for which values count, were refined after results on those cases had been seen, though nothing was fitted to them. In earlier blind tests against measurement, all three passed our mark on hydrogen and missed it on single donors, and r²SCAN passed it on 3d metals and missed it on single acceptors. A level in the gap is never negative, so the tally of signs says nothing here."], "members": [{"member": "In3AlAs4 (P-43m)", "note": "A hydrogen-like model gives it in each method.", "r²SCAN+rVV10": 0.01, "HSE06": 0.0, "DD-RSH-CAM": 0.0}, {"member": "GaAlSb2 (P-4m2)", "r²SCAN+rVV10": 0.43, "HSE06": 0.51, "DD-RSH-CAM": 0.55}, {"member": "Al2SbAs (P-4m2)", "note": "It rests on a trapped carrier's orbital in r²SCAN+rVV10.", "r²SCAN+rVV10": 0.35, "HSE06": 0.41, "DD-RSH-CAM": 0.46}, {"member": "Ga7AlAs8 (F-43m)", "r²SCAN": 0.36, "HSE06": 0.38, "DD-RSH-CAM": 0.56}, {"member": "Al4Sb3As (P-43m)", "note": "It rests on a trapped carrier's orbital in r²SCAN+rVV10.", "r²SCAN+rVV10": 0.45, "HSE06": 0.57, "DD-RSH-CAM": 0.59}, {"member": "Al8SbAs7 (F-43m)", "note": "It rests on a trapped carrier's orbital in r²SCAN.", "r²SCAN": 0.51, "HSE06": 0.56, "DD-RSH-CAM": 0.62}, {"member": "AlSb (F-43m)", "r²SCAN+rVV10": 0.81, "HSE06": 0.96, "DD-RSH-CAM": 0.96}, {"member": "GaAlAs2 (P-4m2)", "r²SCAN": 0.61, "HSE06": 0.64, "DD-RSH-CAM": 0.74}, {"member": "AlAs (F-43m)", "note": "It rests on a trapped carrier's orbital in r²SCAN.", "r²SCAN": 0.64, "HSE06": 0.57, "DD-RSH-CAM": 0.64}, {"member": "InAl3As4 (P-43m)", "note": "It rests on a trapped carrier's orbital in r²SCAN.", "r²SCAN": 0.78, "HSE06": 0.82, "DD-RSH-CAM": 0.88}, {"member": "Ga3AlP4 (P-43m)", "r²SCAN": 0.83, "HSE06": 0.86, "DD-RSH-CAM": 0.85}, {"member": "InAlP2 (P-4m2)", "note": "It rests on a trapped carrier's orbital in r²SCAN.", "r²SCAN": 0.82, "HSE06": 0.8, "DD-RSH-CAM": 0.83}, {"member": "AlP (F-43m)", "note": "It rests on a trapped carrier's orbital in r²SCAN.", "r²SCAN": 0.58, "HSE06": 0.45, "DD-RSH-CAM": 0.54}, {"member": "GaAl3P4 (P-43m)", "note": "It rests on a trapped carrier's orbital in r²SCAN.", "r²SCAN": 0.76, "HSE06": 0.7, "DD-RSH-CAM": 0.74}, {"member": "InAl3P4 (P-43m)", "note": "It rests on a trapped carrier's orbital in r²SCAN.", "r²SCAN": 0.82, "HSE06": 0.77, "DD-RSH-CAM": 0.84}, {"member": "YAl3N4 (Cm)", "note": "It isn't settled in r²SCAN.", "HSE06": 0.19, "DD-RSH-CAM": 0.25}, {"member": "InAl7N8 (Cm)", "note": "It rests on a trapped carrier's orbital in r²SCAN.", "r²SCAN": 0.64, "HSE06": 0.31, "DD-RSH-CAM": 0.44}, {"member": "Al7BN8 (Cm)", "r²SCAN": 1.33, "HSE06": 1.39, "DD-RSH-CAM": 1.65}, {"member": "LaAlO3 (R-3c)", "note": "It rests on a trapped carrier's orbital in r²SCAN. It isn't settled in HSE06 and DD-RSH-CAM. It has no larger supercell.", "r²SCAN": 0.4}, {"member": "GaAl7N8 (Cm)", "note": "It isn't settled in r²SCAN.", "HSE06": 0.71, "DD-RSH-CAM": 0.89}, {"member": "ScAl7N8 (Cm)", "r²SCAN": 1.03, "HSE06": 1.06, "DD-RSH-CAM": 1.16}, {"member": "AlN (P6_3mc)", "r²SCAN": 0.89, "HSE06": 1.02, "DD-RSH-CAM": 1.2}, {"member": "Y3Al5O12 (Ia-3d)", "note": "It rests on a trapped carrier's orbital in r²SCAN.", "r²SCAN": 0.94, "HSE06": 0.44, "DD-RSH-CAM": 0.95}, {"member": "MgAl2O4 (Fd-3m)", "r²SCAN": 1.38, "HSE06": 1.45, "DD-RSH-CAM": 2.11}, {"member": "Al2O3 (R-3c)", "r²SCAN": 1.85, "HSE06": 2.0, "DD-RSH-CAM": 2.64}, {"member": "AlF3 (R-3c)", "r²SCAN": 2.95, "HSE06": 3.05, "DD-RSH-CAM": 5.02}], "agreement": {"margin": 0.05, "all methods": {"on_each_member's_sign": {"agree": 24, "disagree": 0, "too_close_to_tell": 1}, "on_each_pair's_order": {"agree": 249, "disagree": 16, "too_close_to_tell": 35}}, "DD-RSH-CAM against HSE06": {"on_each_member's_sign": {"agree": 24, "disagree": 0, "too_close_to_tell": 1}, "on_each_pair's_order": {"agree": 260, "disagree": 12, "too_close_to_tell": 28}, "mean_difference": 0.22, "mean_absolute_difference_as_percent_of_the_mean_size": 26.7, "mean_absolute_difference_in_changes_between_members_as_percent_of_their_mean_size": 50.0}, "r²SCAN against HSE06": {"on_each_member's_sign": {"agree": 18, "disagree": 0}, "on_each_pair's_order": {"agree": 125, "disagree": 12, "too_close_to_tell": 16}, "mean_difference": 0.025, "mean_absolute_difference_as_percent_of_the_mean_size": 10.8, "mean_absolute_difference_in_changes_between_members_as_percent_of_their_mean_size": 23.8}, "r²SCAN+rVV10 against HSE06": {"on_each_member's_sign": {"agree": 4, "disagree": 0, "too_close_to_tell": 1}, "on_each_pair's_order": {"agree": 9, "disagree": 0, "too_close_to_tell": 1}, "mean_difference": -0.08, "mean_absolute_difference_as_percent_of_the_mean_size": 17.1, "mean_absolute_difference_in_changes_between_members_as_percent_of_their_mean_size": 18.3}}}, {"quantity": "the acceptor level, at which it turns negative, in eV above the valence-band top", "methods_and_checks": ["Each member is one guest atom in a supercell at one k-point, corrected for the cell's size, and usually by a larger cell in r²SCAN, which in narrow gaps has four. With VASP its structures were searched for in PBEsol and relaxed in r²SCAN, with rVV10 where that is named. The hybrids HSE06 and DD-RSH-CAM, in our DFT code, start mainly from those and from each other's, and r²SCAN's levels are set against HSE06's band edges, so the three aren't independent. Spin–orbit coupling is left out. Where an element has several sites, members may be on different ones. A value that isn't settled is left out, and the members' own records have further doubts. On 104 measured levels r²SCAN was 14% of the gap off on average, which passed our mark. It missed on 3d metals on a site and in Ge. On 105 measured levels HSE06 was 13% of the gap off on average, which passed our mark. It missed on 3d metals on a site, on interstitials and in Ge. On 98 measured levels DD-RSH-CAM was 16% of the gap off on average, which passed our mark. It missed on 3d metals on a site, on interstitials, in Ge, on single acceptors, on interstitial hydrogen and on 3d metals. The tests of the method as it's run here weren't blind: the calculation, and our rules for which values count, were refined after results on those cases had been seen, though nothing was fitted to them. In earlier blind tests against measurement, all three passed our mark on hydrogen and missed it on single donors, and r²SCAN passed it on 3d metals and missed it on single acceptors. A level in the gap is never negative, so the tally of signs says nothing here."], "members": [{"member": "In3AlAs4 (P-43m)", "note": "None was found in each method."}, {"member": "GaAlSb2 (P-4m2)", "note": "None was found in each method."}, {"member": "Al2SbAs (P-4m2)", "note": "None is counted, though there may be one, in each method."}, {"member": "Ga7AlAs8 (F-43m)", "note": "None is counted, though there may be one, in each method."}, {"member": "Al4Sb3As (P-43m)", "note": "None is counted, though there may be one, in each method."}, {"member": "Al8SbAs7 (F-43m)", "note": "None is counted, though there may be one, in each method."}, {"member": "AlSb (F-43m)", "r²SCAN+rVV10": 1.3, "HSE06": 1.38, "DD-RSH-CAM": 1.3}, {"member": "GaAlAs2 (P-4m2)", "note": "None was found in r²SCAN and HSE06.", "DD-RSH-CAM": 1.97}, {"member": "AlAs (F-43m)", "note": "None is counted, though there may be one, in each method."}, {"member": "InAl3As4 (P-43m)", "note": "None is counted, though there may be one, in r²SCAN and HSE06.", "DD-RSH-CAM": 2.2}, {"member": "Ga3AlP4 (P-43m)", "r²SCAN": 2.04, "HSE06": 2.11, "DD-RSH-CAM": 2.18}, {"member": "InAlP2 (P-4m2)", "note": "It isn't settled in r²SCAN.", "HSE06": 2.13, "DD-RSH-CAM": 2.2}, {"member": "AlP (F-43m)", "note": "None is counted, though there may be one, in each method."}, {"member": "GaAl3P4 (P-43m)", "note": "None is counted, though there may be one, in each method."}, {"member": "InAl3P4 (P-43m)", "note": "None is counted, though there may be one, in each method."}, {"member": "YAl3N4 (Cm)", "note": "None is counted, though there may be one, in each method."}, {"member": "InAl7N8 (Cm)", "note": "None is counted, though there may be one, in each method."}, {"member": "Al7BN8 (Cm)", "r²SCAN": 4.28, "HSE06": 4.11, "DD-RSH-CAM": 4.71}, {"member": "LaAlO3 (R-3c)", "note": "None is counted, though there may be one, in each method. It has no larger supercell."}, {"member": "GaAl7N8 (Cm)", "note": "It is (0/−2) in HSE06. None is counted, though there may be one, in r²SCAN.", "HSE06": 5.18, "DD-RSH-CAM": 5.78}, {"member": "ScAl7N8 (Cm)", "r²SCAN": 4.83, "HSE06": 4.74, "DD-RSH-CAM": 5.29}, {"member": "AlN (P6_3mc)", "r²SCAN": 5.27, "HSE06": 5.2, "DD-RSH-CAM": 5.85}, {"member": "Y3Al5O12 (Ia-3d)", "note": "None is counted, though there may be one, in r²SCAN.", "HSE06": 6.01, "DD-RSH-CAM": 7.28}, {"member": "MgAl2O4 (Fd-3m)", "r²SCAN": 6.68, "HSE06": 6.69, "DD-RSH-CAM": 8.19}, {"member": "Al2O3 (R-3c)", "r²SCAN": 7.45, "HSE06": 7.34, "DD-RSH-CAM": 8.61}, {"member": "AlF3 (R-3c)", "r²SCAN": 9.35, "HSE06": 9.43, "DD-RSH-CAM": 13.17}], "agreement": {"margin": 0.05, "all methods": {"on_each_member's_sign": {"agree": 11, "disagree": 0}, "on_each_pair's_order": {"agree": 53, "disagree": 0, "too_close_to_tell": 2}}, "HSE06 against DD-RSH-CAM": {"on_each_member's_sign": {"agree": 11, "disagree": 0}, "on_each_pair's_order": {"agree": 53, "disagree": 0, "too_close_to_tell": 2}, "mean_difference": -0.931, "mean_absolute_difference_as_percent_of_the_mean_size": 16.1, "mean_absolute_difference_in_changes_between_members_as_percent_of_their_mean_size": 27.5}, "r²SCAN against DD-RSH-CAM": {"on_each_member's_sign": {"agree": 7, "disagree": 0}, "on_each_pair's_order": {"agree": 21, "disagree": 0}, "mean_difference": -1.16, "mean_absolute_difference_as_percent_of_the_mean_size": 16.9, "mean_absolute_difference_in_changes_between_members_as_percent_of_their_mean_size": 31.8}}}, {"quantity": "formation energy from the elements at 0 K, with the Fermi level in mid-gap, in eV", "methods_and_checks": ["The guest comes from its element at 0 K, and any atom that it replaces returns to its own, so no compound limits their chemical potentials. The Fermi level is in the middle of HSE06's gap, and each method has its own lowest charge there. The elements have r²SCAN's structures and magnetic orders in each method, but for weak moments and moves worth under 0.05 eV, and any change that r²SCAN found in a larger supercell is added in each. Unless it's noted otherwise, the r²SCAN and rev-vdW-DF2 values are VASP's, shifted by our DFT code's difference from it on single points in r²SCAN. The HSE06 value comes from the same code and supercells as its levels, with no dispersion forces. The rev-vdW-DF2 value comes from single points in VASP on r²SCAN's structures and spins, at each charge within 0.5 eV of the lowest in r²SCAN. HSE06's and rev-vdW-DF2's formation energies haven't been checked against measurements."], "members": [{"member": "In3AlAs4 (P-43m)", "note": "HSE06's value rests on elemental Zr, and a hybrid is poorly suited to a metal with partly filled d bands.", "r²SCAN+rVV10": -0.02, "HSE06": 0.11, "rev-vdW-DF2": 0.31}, {"member": "GaAlSb2 (P-4m2)", "note": "HSE06's value rests on elemental Zr, and a hybrid is poorly suited to a metal with partly filled d bands.", "r²SCAN+rVV10": 1.13, "HSE06": 1.34, "rev-vdW-DF2": 1.38}, {"member": "Al2SbAs (P-4m2)", "note": "HSE06's value rests on elemental Zr, and a hybrid is poorly suited to a metal with partly filled d bands.", "r²SCAN+rVV10": 0.64, "HSE06": 0.83, "rev-vdW-DF2": 0.92}, {"member": "Ga7AlAs8 (F-43m)", "note": "HSE06's value rests on elemental Zr, and a hybrid is poorly suited to a metal with partly filled d bands.", "r²SCAN": 0.84, "HSE06": 0.96, "rev-vdW-DF2": 1.1}, {"member": "Al4Sb3As (P-43m)", "note": "HSE06's value rests on elemental Zr, and a hybrid is poorly suited to a metal with partly filled d bands.", "r²SCAN+rVV10": 0.84, "HSE06": 1.04, "rev-vdW-DF2": 1.1}, {"member": "Al8SbAs7 (F-43m)", "note": "HSE06's value rests on elemental Zr, and a hybrid is poorly suited to a metal with partly filled d bands.", "r²SCAN": 0.53, "HSE06": 0.7, "rev-vdW-DF2": 0.84}, {"member": "AlSb (F-43m)", "note": "The charge in mid-gap is +1 in r²SCAN+rVV10, 0 in HSE06, +1 in rev-vdW-DF2. HSE06's value rests on elemental Zr, and a hybrid is poorly suited to a metal with partly filled d bands.", "r²SCAN+rVV10": 1.22, "HSE06": 1.37, "rev-vdW-DF2": 1.47}, {"member": "GaAlAs2 (P-4m2)", "note": "HSE06's value rests on elemental Zr, and a hybrid is poorly suited to a metal with partly filled d bands.", "r²SCAN": 0.81, "HSE06": 0.94, "rev-vdW-DF2": 1.1}, {"member": "AlAs (F-43m)", "note": "HSE06's value rests on elemental Zr, and a hybrid is poorly suited to a metal with partly filled d bands.", "r²SCAN": 0.64, "HSE06": 0.8, "rev-vdW-DF2": 0.94}, {"member": "InAl3As4 (P-43m)", "note": "HSE06's value rests on elemental Zr, and a hybrid is poorly suited to a metal with partly filled d bands.", "r²SCAN": 0.61, "HSE06": 0.75, "rev-vdW-DF2": 0.93}, {"member": "Ga3AlP4 (P-43m)", "note": "HSE06's value rests on elemental Zr, and a hybrid is poorly suited to a metal with partly filled d bands.", "r²SCAN": 1.01, "HSE06": 1.11, "rev-vdW-DF2": 1.29}, {"member": "InAlP2 (P-4m2)", "note": "HSE06's value rests on elemental Zr, and a hybrid is poorly suited to a metal with partly filled d bands.", "r²SCAN": 0.44, "HSE06": 0.55, "rev-vdW-DF2": 0.75}, {"member": "AlP (F-43m)", "note": "HSE06's value rests on elemental Zr, and a hybrid is poorly suited to a metal with partly filled d bands.", "r²SCAN": 0.46, "HSE06": 0.58, "rev-vdW-DF2": 0.75}, {"member": "GaAl3P4 (P-43m)", "note": "HSE06's value rests on elemental Zr, and a hybrid is poorly suited to a metal with partly filled d bands.", "r²SCAN": 0.69, "HSE06": 0.8, "rev-vdW-DF2": 0.98}, {"member": "InAl3P4 (P-43m)", "note": "HSE06's value rests on elemental Zr, and a hybrid is poorly suited to a metal with partly filled d bands.", "r²SCAN": 0.46, "HSE06": 0.57, "rev-vdW-DF2": 0.77}, {"member": "YAl3N4 (Cm)", "note": "HSE06's value rests on elemental Zr, and a hybrid is poorly suited to a metal with partly filled d bands.", "r²SCAN": -1.01, "HSE06": -1.03, "rev-vdW-DF2": -0.74}, {"member": "InAl7N8 (Cm)", "note": "HSE06's value rests on elemental Zr, and a hybrid is poorly suited to a metal with partly filled d bands.", "r²SCAN": 0.18, "HSE06": 0.18, "rev-vdW-DF2": 0.41}, {"member": "Al7BN8 (Cm)", "note": "HSE06's value rests on elemental Zr, and a hybrid is poorly suited to a metal with partly filled d bands.", "r²SCAN": 0.77, "HSE06": 0.74, "rev-vdW-DF2": 0.96}, {"member": "LaAlO3 (R-3c)", "note": "HSE06's value rests on elemental Zr, and a hybrid is poorly suited to a metal with partly filled d bands. It has no larger supercell.", "r²SCAN": -0.21, "HSE06": -0.35, "rev-vdW-DF2": 0.01}, {"member": "GaAl7N8 (Cm)", "note": "HSE06's value rests on elemental Zr, and a hybrid is poorly suited to a metal with partly filled d bands.", "r²SCAN": 0.79, "HSE06": 0.78, "rev-vdW-DF2": 1.0}, {"member": "ScAl7N8 (Cm)", "note": "HSE06's value rests on elemental Zr, and a hybrid is poorly suited to a metal with partly filled d bands.", "r²SCAN": 0.18, "HSE06": 0.15, "rev-vdW-DF2": 0.41}, {"member": "AlN (P6_3mc)", "note": "HSE06's value rests on elemental Zr, and a hybrid is poorly suited to a metal with partly filled d bands.", "r²SCAN": 0.91, "HSE06": 0.9, "rev-vdW-DF2": 1.11}, {"member": "Y3Al5O12 (Ia-3d)", "note": "HSE06's value rests on elemental Zr, and a hybrid is poorly suited to a metal with partly filled d bands.", "r²SCAN": -1.11, "HSE06": -1.22, "rev-vdW-DF2": -0.88}, {"member": "MgAl2O4 (Fd-3m)", "note": "HSE06's value rests on elemental Zr, and a hybrid is poorly suited to a metal with partly filled d bands.", "r²SCAN": 0.32, "HSE06": 0.24, "rev-vdW-DF2": 0.53}, {"member": "Al2O3 (R-3c)", "note": "HSE06's value rests on elemental Zr, and a hybrid is poorly suited to a metal with partly filled d bands.", "r²SCAN": 1.06, "HSE06": 0.99, "rev-vdW-DF2": 1.28}, {"member": "AlF3 (R-3c)", "note": "HSE06's value rests on elemental Zr, and a hybrid is poorly suited to a metal with partly filled d bands.", "r²SCAN": -0.22, "HSE06": -0.23, "rev-vdW-DF2": -0.3}], "agreement": {"margin": 0.1, "all methods": {"on_each_member's_sign": {"agree": 24, "disagree": 0, "too_close_to_tell": 2}, "on_each_pair's_order": {"agree": 267, "disagree": 1, "too_close_to_tell": 57}}, "rev-vdW-DF2 against HSE06": {"on_each_member's_sign": {"agree": 25, "disagree": 0, "too_close_to_tell": 1}, "on_each_pair's_order": {"agree": 271, "disagree": 1, "too_close_to_tell": 53}, "mean_difference": 0.185, "mean_absolute_difference_as_percent_of_the_mean_size": 25.8, "mean_absolute_difference_in_changes_between_members_as_percent_of_their_mean_size": 15.4}, "r²SCAN against HSE06": {"on_each_member's_sign": {"agree": 21, "disagree": 0}, "on_each_pair's_order": {"agree": 170, "disagree": 0, "too_close_to_tell": 40}, "mean_difference": -0.0362, "mean_absolute_difference_as_percent_of_the_mean_size": 12.2, "mean_absolute_difference_in_changes_between_members_as_percent_of_their_mean_size": 16.2}, "r²SCAN+rVV10 against HSE06": {"on_each_member's_sign": {"agree": 4, "disagree": 0, "too_close_to_tell": 1}, "on_each_pair's_order": {"agree": 9, "disagree": 0, "too_close_to_tell": 1}, "mean_difference": -0.176, "mean_absolute_difference_as_percent_of_the_mean_size": 18.8, "mean_absolute_difference_in_changes_between_members_as_percent_of_their_mean_size": 6.9}}}]}